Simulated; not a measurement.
{"formula": "CdAu2Br8", "space_group": "C2/c", "property": "relaxed structure and formation energy", "method": {"name": "r²SCAN+rVV10", "program": "dft", "known_error": "On crystals of molecules or chains in our tests, it missed measured formation enthalpies by 0.07 eV per atom and volumes by 3% on average. Its competing phases and elements may have used any of our builds. Put on one zero, their energies agreed within 0.13 meV per atom in nine of ten, but about one magnetic run in fifty ended in another state."}, "notes": ["A learned potential took the relaxation's first steps, and DFT finished it. No distortion of lower symmetry was looked for, except any that an order of spins or orbitals brings, so the crystal may be unstable against one.", "The values with spin–orbit coupling rest on a further run, with no atom moved. All the others leave it out.", "The hull is built from a list of measured and predicted phases of these elements, in the same method. Most of those were relaxed by a learned potential and then loosely by DFT, which in a few left the potential's cell as it was.", "In our tests the cohesive energies of 22 transition metals missed by 0.4 eV per atom on average, and a compound carries its elements' errors in proportion.", "A label such as Br1 counts that element's sites, in the structure's order.", "The formation energy is relative to hcp Cd, fcc Au and solid Br₂.", "Our list of phases has no other structure of this formula, so none was compared.", "In our tests on compounds of Rh, Ir, Pd, Pt or Au with oxygen or a halogen, the gap in r²SCAN+rVV10 was typically 30 to 50% narrower than HSE06's, which may itself be too wide."], "values": {"formation_energy_eV_per_atom": -0.41, "energy_above_hull_meV_per_atom": 0, "cohesive_energy_eV_per_atom": 2.3, "band_gap_eV": 1.25, "gap_is_direct": false, "least_direct_gap_eV": 1.27, "density_g_per_cm3": 5.66, "volume_Å3_per_atom": 30.55, "magnetic_order": "none", "formation_energy_with_spin_orbit_eV_per_atom": -0.411, "band_gap_with_spin_orbit_eV": 1.18, "least_direct_gap_with_spin_orbit_eV": 1.2, "dimensions_of_bonding": 1, "is_polar": false, "nearest_neighbours_Å": {"Au–Br": 2.43, "Cd–Br": 2.76}, "neighbours": {"Cd": "6 Br (2 at 2.76, 2 at 2.77 and 2 at 2.78 Å) [CdBr₆ octahedron, angles 75 to 100°]", "Au": "5 Br (4 at 2.43 to 2.48 and 1 at 3.45 Å) [AuBr₄ square; 1 more Br at 3.71 Å]", "Br1": "1 Au at 2.45 Å and 1 Cd at 2.77 Å (Au–Br–Cd 91°)", "Br2": "1 Au at 2.45 Å and 1 Cd at 2.78 Å (Au–Br–Cd 106°)", "Br3": "1 Au at 2.48 Å and 1 Cd at 2.76 Å (Au–Br–Cd 91°)", "Br4": "2 Au at 2.43 and 3.45 Å (112° apart)"}, "shortest_distances_of_other_pairs_Å": {"Cd–Au": 3.74}, "lowest_mixture_of_other_formulas": [{"formula": "AuBr3", "space_group": "P2_1/c", "share_of_atoms": 0.727, "formation_energy_eV_per_atom": -0.172, "structure_is_from": "the Materials Project"}, {"formula": "CdBr2", "space_group": "P6_3mc", "share_of_atoms": 0.273, "formation_energy_eV_per_atom": -1.048, "structure_is_from": "the Materials Project"}], "energy_above_that_mixture_meV_per_atom": 0}, "structure": {"cell": {"a": 17.888, "b": 7.794, "c": 12.867, "beta": 131.47}, "sites": [["Cd", "4e", 0, 0.2642, 0.25], ["Au", "8f", 0.2437, 0.4044, 0.3602], ["Br", "8f", 0.0894, 0.2976, 0.1391], ["Br", "8f", 0.1033, 0.0184, 0.9203], ["Br", "8f", 0.15, 0.4955, 0.4305], ["Br", "8f", 0.1613, 0.1996, 0.7005]], "relaxed_in": "r²SCAN+rVV10", "before_relaxation": {"source": "a guess, made by putting other elements into another crystal's structure, and relaxing or resizing it with learned potentials", "space_group": "C2/c", "cell": {"a": 18.505, "b": 8.243, "c": 13.48, "beta": 132.93}, "sites": [["Cd", "4e", 0, 0.2448, 0.25], ["Au", "8f", 0.2407, 0.3902, 0.3603], ["Br", "8f", 0.0886, 0.2789, 0.1473], ["Br", "8f", 0.1091, 0.0146, 0.9294], ["Br", "8f", 0.1468, 0.4766, 0.4214], ["Br", "8f", 0.1676, 0.2072, 0.6978]]}}, "notes_on_the_results": {"notes": ["Through its 6 Br, Cd shares edges with 2 Au, and corners with 2 Au. Through its 5 Br, Au shares an edge with 1 Cd, and corners with 1 Cd and 2 Au (Au–Br–Au 112°).", "The strongest bonds, judged by their lengths, form chains, and the shortest contact between those is Au–Br at 3.45 Å.", "No moments survive from a start with parallel spins.", "The band gap is indirect, from the zone-boundary point k = (1, 0, 0) to Γ. The least direct gap lies at Γ. Here k is in the reciprocal axes of the conventional cell."]}, "run_times": {"relaxation_and_ground_state": ["The learned potential PET-MAD, first guess at the structure, which DFT may not use (22 atoms): 11 s on 4 vCPUs (AMD EPYC).", "r²SCAN+rVV10 single point (22 atoms, 18 k-points, spin-polarised): 19 s on 16 vCPUs (Intel Xeon).", "r²SCAN+rVV10 single point (22 atoms, 12 k-points): 19 s on 4 vCPUs (Intel Xeon).", "r²SCAN+rVV10 relaxation, 2 runs (22 atoms): 13 s (18 k-points, 8 steps) and 23 s (60 k-points, 2 steps) on 16 vCPUs.", "r²SCAN+rVV10 single point with band energies, 2 runs (22 atoms, 18 k-points): 14 s (bands at 17 k-points) and 30 s (bands at 46 k-points) on 16 vCPUs (Intel Xeon).", "r²SCAN+rVV10+SOC single point with band energies (22 atoms, 12 k-points, bands at 10 k-points): 11 s on 16 vCPUs (AMD EPYC).", "Together these used 31 vCPU-minutes."]}}